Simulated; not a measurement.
{"formula": "NiGa", "space_group": "Pm-3m", "property": "relaxed structure and ground state", "method": {"name": "rVV10", "program": "VASP 6.6.1", "in_general": "The crystal is relaxed with density functional theory in VASP, a plane-wave PAW code, using rVV10, a nonlocal van der Waals functional, with spin. DFT starts from a learned potential's guess (PET-MAD or PET-OMat) where that lies near the starting structure, and from the starting structure too where the guess goes far. A few collinear magnetic orders are tried wherever a moment survives, and the relaxation keeps the starting symmetry unless such an order lowers it. All this is at 0 K, for perfectly ordered crystals, without zero-point energy, spin–orbit coupling or a Hubbard U. VASP gives the energies, forces and stresses, and our own optimiser moves the atoms and the cell, with the stress corrected for the finite cutoff."}, "structure": {"cell": {"a": 2.934}, "sites": [["Ni", "1a", 0, 0, 0], ["Ga", "1b", 0.5, 0.5, 0.5]], "relaxed_in": "rVV10", "starting_structure": "a measured one from the Crystallography Open Database", "before_relaxation": {"space_group": "Pm-3m", "cell": {"a": 2.886}, "sites": [["Ni", "1a", 0, 0, 0], ["Ga", "1b", 0.5, 0.5, 0.5]]}}, "values": {"volume_Å3_per_atom": 12.63, "density_g_per_cm3": 8.44, "formation_energy_eV_per_atom": -0.285, "band_gap_eV": 0.0, "magnetic_order": "none"}, "measured": ["Measured at an unlisted temperature: a = 2.886 Å (Guérin and Guivarc’h, Journal of Applied Physics 66, 2122, 1989; COD 1523760). The relaxed volume is 5.1% larger."], "notes_on_the_results": {"notes": ["Relaxed NiGa: space group Pm-3m, 2 atoms in the primitive cell, 12.63 Å³ per atom, 8.44 g/cm³", "Neighbours: Ni has 8 Ga at 2.54 Å and 6 Ni at 2.93 Å. Ga has 8 Ni at 2.54 Å and 6 Ga at 2.93 Å.", "Formation energy: −0.285 eV per atom, from ferromagnetic fcc Ni (space group Fm-3m) and α-Ga (space group Cmce).", "Magnetism: no moments. No lower state came from starting with parallel spins.", "Band gap (rVV10): none, so it is a metal. The density of states at the Fermi level, averaged over about 0.1 eV, is 0.45 per eV per atom."]}, "run_times": {"this_calculation": ["VASP, rVV10 single point, 4 runs (2 atoms, light settings): from 13 s (1,458 k-points) to 30 s (256 k-points, spin-polarised) on 16 vCPUs, summing to 79 s.", "The learned potential PET-OMat, finite-difference Hessian to precondition DFT's relaxation, 2 runs (2 atoms): 9 s each on 4 vCPUs (AMD EPYC).", "VASP, rVV10 relaxation, 2 runs (2 atoms, 3 steps): 49 s (2,048 k-points) and 71 s (4,394 k-points) on 16 vCPUs (AMD EPYC).", "VASP, rVV10 single point with band energies (2 atoms, 13×13×13 k-mesh, bands at 176 k-points): 24 s on 16 vCPUs (Intel Xeon).", "Together these used 61 vCPU-minutes."]}}